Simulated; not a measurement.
{"formula": "Ta4MnFe3", "space_group": "P4/mmm", "property": "relaxed structure and formation energy", "method": {"name": "r²SCAN", "program": "our DFT code", "known_error": "On magnetic metals in our tests, it missed measured formation enthalpies by 0.08 eV per atom and volumes by 2% on average. Its competing phases and elements may have used any of our builds. Put on one zero, their energies agreed within 0.13 meV per atom in nine of ten, but about one magnetic run in fifty ended in another state."}, "notes": ["A learned potential took the relaxation's first steps, and DFT finished it. No distortion of lower symmetry was looked for, except any that an order of spins or orbitals brings, so the crystal may be unstable against one.", "The values with spin–orbit coupling rest on a further run, with no atom moved and the spins started along c. All the others leave it out. In our tests on six compounds, our DFT code and VASP differed by 0.01 eV per atom on average in the coupling's effect on the formation energy.", "The hull is built from a list of measured and predicted phases of these elements, in the same method. Most of those were relaxed by a learned potential and then loosely by DFT, which in a few left the potential's cell as it was.", "In our tests the cohesive energies of 22 transition metals missed by 0.4 eV per atom on average, and a compound carries its elements' errors in proportion.", "The states at the Fermi level are averaged over about 0.1 eV.", "A label such as Ta1 counts that element's sites, in the structure's order.", "The formation energy is relative to bcc Ta, antiferromagnetic δ-Mn (lower in r²SCAN than its usual form) and ferromagnetic bcc Fe.", "Our list of phases has no other structure of this formula, so none was compared.", "r²SCAN puts the magnetic metals Cr, Fe and Co too low in energy beside many of their compounds, so one that has been made can seem unstable, most of all where that element is among its competing phases. In our tests, the formation energies of CoSb, Co₂P, Zr₂Co, HfCo₂, FeGe, FeSi and Cr₃Si lay about 0.1 to 0.2 eV per atom above measured ones, but those of Pt's alloys with Cr or Fe (CrPt₃, FePt, FePt₃ and Fe₃Pt) lay about as far below.", "r²SCAN can give a metal moments that are too large, or that the real one lacks, and can choose the wrong order."], "values": {"formation_energy_eV_per_atom": -0.066, "energy_above_hull_meV_per_atom": 35, "cohesive_energy_eV_per_atom": 6.2, "band_gap_eV": 0.0, "states_at_fermi_level_per_eV_per_atom": 0.53, "unenhanced_sommerfeld_coefficient_mJ_per_K2_per_mol_of_atoms": 1.25, "density_g_per_cm3": 13.74, "volume_Å3_per_atom": 14.3, "magnetic_order": "ferromagnetic", "kind_of_order_is_decided_in_this_method": true, "net_moment_μB_per_formula_unit": 2.89, "formation_energy_with_spin_orbit_eV_per_atom": -0.081, "band_gap_with_spin_orbit_eV": 0.0, "states_at_fermi_level_with_spin_orbit_per_eV_per_atom": 0.5, "dimensions_of_bonding": 3, "is_polar": false, "nearest_neighbours_Å": {"Ta–Fe": 2.64, "Ta–Mn": 2.64}, "neighbours": {"Ta1": "4 Mn at 2.64 Å, 4 Fe at 2.64 Å and 6 Ta (1 at 3.04, 4 at 3.05 and 1 at 3.07 Å)", "Ta2": "8 Fe (4 at 2.65 and 4 at 2.66 Å) and 6 Ta (4 at 3.05, 1 at 3.07 and 1 at 3.08 Å)", "Mn": "8 Ta at 2.64 Å, 2 Fe at 3.04 Å and 4 Mn at 3.05 Å", "Fe1": "8 Ta at 2.65 Å and 6 Fe (4 at 3.05 and 2 at 3.09 Å)", "Fe2": "8 Ta (4 at 2.64 and 4 at 2.66 Å), 1 Mn at 3.04 Å and 5 Fe (4 at 3.05 and 1 at 3.09 Å)"}, "lowest_mixture_of_other_formulas": [{"formula": "Ta7Fe6", "space_group": "R-3m", "share_of_atoms": 0.375, "formation_energy_eV_per_atom": -0.089, "structure_is_from": "the Materials Project"}, {"formula": "Ta6Fe7", "space_group": "R-3m", "share_of_atoms": 0.375, "formation_energy_eV_per_atom": -0.094, "structure_is_from": "the Materials Project"}, {"formula": "TaMn", "space_group": "Pm-3m", "share_of_atoms": 0.25, "formation_energy_eV_per_atom": -0.131, "structure_is_by_analogy": true}], "energy_above_that_mixture_meV_per_atom": 35}, "structure": {"cell": {"a": 3.054, "c": 12.262}, "sites": [["Ta", "2g", 0, 0, 0.1238], ["Ta", "2g", 0, 0, 0.3743], ["Mn", "1c", 0.5, 0.5, 0], ["Fe", "1d", 0.5, 0.5, 0.5], ["Fe", "2h", 0.5, 0.5, 0.2479]], "relaxed_in": "r²SCAN", "before_relaxation": {"source": "a calculated one from the Alexandria database", "space_group": "P4/mmm", "cell": {"a": 3.059, "c": 12.281}, "sites": [["Ta", "2g", 0, 0, 0.1244], ["Ta", "2g", 0, 0, 0.3748], ["Mn", "1c", 0.5, 0.5, 0], ["Fe", "1d", 0.5, 0.5, 0.5], ["Fe", "2h", 0.5, 0.5, 0.2485]]}}, "run_times": {"relaxation_and_ground_state": ["The learned potential PET-OMat, first guess at the structure, which DFT may not use (8 atoms): 7 s on 4 vCPUs (AMD EPYC).", "Our DFT code, r²SCAN single point, 21 runs: from 9 s (8 atoms, 392 k-points, light settings) to 30 s (8 atoms, 1,024 k-points, spin-polarised) on 4 vCPUs (AMD EPYC), summing to 6.8 min.", "Our DFT code, r²SCAN single point, 8 runs (spin-polarised): from 12 s (16 atoms, 216 k-points, light settings) to 1.9 min (32 atoms, 256 k-points) on 16 vCPUs (AMD EPYC), summing to 4.3 min.", "Our DFT code, r²SCAN relaxation, 7 runs (spin-polarised): from 11 s (8 atoms, 324 k-points, 5 steps) to 2.5 min (32 atoms, 256 k-points, 5 steps) on 16 vCPUs (AMD EPYC), summing to 5.7 min.", "Our DFT code, r²SCAN single point, 2 runs (8 atoms, spin-polarised, light settings): 32 s (324 k-points) and 46 s (432 k-points) on 4 vCPUs (AMD EPYC).", "Our DFT code, r²SCAN single point with band energies (8 atoms, 768 k-points, bands at 196 k-points, spin-polarised): 21 s on 16 vCPUs (AMD EPYC).", "Our DFT code, r²SCAN single point with density of states (8 atoms, 200 k-points, 1,600-point k-mesh for the density of states, spin-polarised): 15 s on 16 vCPUs (AMD EPYC).", "Our DFT code, r²SCAN+SOC single point with density of states (8 atoms, 200 k-points, 1,600-point k-mesh for the density of states): 28 s on 16 vCPUs (AMD EPYC).", "Together these used 3.5 vCPU-hours."]}}